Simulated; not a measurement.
{"formula": "CdBeSe2", "space_group": "Pmc2_1", "property": "second-order optical susceptibility", "method": {"name": "r²SCAN perturbation theory to third order, for the electrons at low frequency with the ions held", "program": "The DFT code, with our own scripts for the figures over directions", "known_error": "In our tests on 17 crystals with gaps over 1.5 eV in r²SCAN, a main entry was typically 15% from the one measured with infrared light and at worst 3 times it, in NaNO₂, and small entries were far rougher."}, "notes": ["The response has local fields but no excitons, and keeps r²SCAN's own gap, which is about 2.1 eV on its k-mesh, though a mesh can miss the band edges.", "d is half of χ⁽²⁾, in Voigt's notation with x, y and z along a, b and c. Symmetry, and Kleinman's at low frequency, gives the entries that aren't listed, and all change sign in the inverted crystal.", "A powder's d is Kurtz and Perry's root mean square over orientations, which ignores phase matching. The largest d is a size, without its sign.", "The remaining notes are on the crystal's structure and ground state.", "The gap in r²SCAN is typically 20 to 30% too narrow, by our tests."], "values": {"powder_d_pm_per_V": 9.87, "largest_d_with_pump_and_harmonic_polarised_alike_pm_per_V": 20.3, "light_polarised_for_that_d": "along c", "d_pm_per_V": {"d33": 20.3, "d32": -10.9, "d31": -3.3}, "refractive_indices_for_light_polarised": {"along a": 2.417, "along b": 2.496, "along c": 2.483}, "miller_ratio_pm_per_V": 0.075}, "structure": {"cell": {"a": 3.898, "b": 7.02, "c": 6.548}, "sites": [["Cd", "2a", 0, 0.1741, 0], ["Be", "2b", 0.5, 0.3448, 0.4937], ["Se", "2a", 0, 0.1921, 0.4025], ["Se", "2b", 0.5, 0.3738, 0.8363]], "relaxed_in": "r²SCAN", "starting_structure": "a calculated one from the Alexandria database"}, "ground_state": {"method": "r²SCAN", "program": "dft", "energy_above_hull_meV_per_atom": 53, "magnetic_order": "none"}, "notes_on_the_results": {"notes": ["Miller's ratio is the powder's d over the cube of the mean linear susceptibility. The run bounds its own numerical error at 0.02 pm/V in an entry of d."]}, "run_times": {"this_property": ["r²SCAN DFPT Raman tensors and χ⁽²⁾ with their ground state (8 atoms, 96 k-points, 462-point k-mesh for the density and further k-points of its own for the field's response): 7.7 min on 16 vCPUs (Intel Xeon)."]}}